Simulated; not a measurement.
{"formula": "Cd2Os(CN)6", "space_group": "P-31m", "property": "band gap under pressure", "method": {"name": "r²SCAN, from cells of slightly less and more volume with the shape and atoms relaxed, at 0 K", "program": "dft", "known_error": "In our tests of r²SCAN on nine mostly stiff crystals without moments, the gap's dE/d ln V was on average 1.0 eV from the measured one and its dE/dP 7 meV per GPa, though a soft crystal's error per GPa can be many times that."}, "notes": ["The slopes leave out spin–orbit coupling, which can change them.", "The remaining notes are on the crystal's structure and ground state.", "The gap in r²SCAN is typically 20 to 30% too narrow, by our tests.", "With spin–orbit coupling a gap in r²SCAN is usually too narrow, so it needn't be nearer the real one than the gap without."], "caution": "Some of these results are doubtful; see the notes after them.", "values": {"gap_slope_with_pressure_meV_per_GPa": null, "gap_slope_with_log_volume_eV": null, "least_direct_gap_slope_with_log_volume_eV": null, "hydrostatic_bulk_modulus_GPa": 64.5}, "structure": {"cell": {"a": 6.363, "c": 6.616}, "sites": [["Cd", "2c", "1/3", "2/3", 0], ["Os", "1b", 0, 0, 0.5], ["C", "6k", 0.2501, 0, 0.3153], ["N", "6k", 0.3864, 0, 0.1956]], "relaxed_in": "r²SCAN", "starting_structure": "a calculated one from the Open Quantum Materials Database"}, "ground_state": {"method": "r²SCAN", "program": "dft", "energy_above_hull_meV_per_atom": 114, "band_gap_eV": 2.96, "band_gap_with_spin_orbit_eV": 2.76, "magnetic_order": "none"}, "notes_on_the_results": {"notes": ["With 2% less and more volume (steps of 0.02 in ln V), and the shape and atoms relaxed, the pressure changes by +1.32 and −1.26 GPa, which is a bulk modulus of 64.5 GPa. Each 1% of volume changes a by 0.41% and c by 0.18%.", "The r²SCAN gap changes by +25 meV when squeezed and by −34 meV when stretched. Those make no single slope. The squeezed side alone gives a dE/d ln V of −1.27 eV and the stretched side −1.71, and neither counts as a result.", "The least direct gap changes by +25 meV when squeezed and by −34 meV when stretched. Those make no single slope. The squeezed side alone gives a dE/d ln V of −1.27 eV and the stretched side −1.71, and neither counts as a result."]}, "run_times": {"this_property": ["r²SCAN relaxation in a fixed cell, 7 runs (15 atoms, 192 k-points): from 8 s to 13 s (both of those: 2 steps) on 16 vCPUs (AMD EPYC), summing to 79 s.", "r²SCAN single point with band energies, 3 runs (15 atoms, 4×4×4 k-mesh, bands at 18 k-points): 8 to 9 s each on 4 vCPUs (AMD EPYC), summing to 25 s.", "Together these used 23 vCPU-minutes."]}}